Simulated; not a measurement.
{"film": "amorphous In–Zn oxide (In:Zn = 1:1)", "defect": "one added H", "method": "Plane-wave PAW DFT in VASP 6.6.1, with the potentials In_d, Ga_d_GW, Zn, O and H, at 450 eV, in a periodic amorphous cell of about 72 metal atoms, made self-consistent at the one k-point (¼, ¼, ¼). Each run begins with a rough one in PBEsol, which in a charged cell gives a BRMIX warning, as it starts from neutral atoms. Every run is a single point at a structure that r²SCAN relaxed in our DFT code, in a cell that a learned potential had quenched. A defect's structure is a minimum from a search about one site. It needn't be the lowest there, nor its charge the stable one. The cell has one defect for about 100 O, and a uniform background cancels any charge. Its O are matched to the perfect film's by the least movement, which also names any vacant site, and a distance from the defect is from the nearest of that site and its H. r²SCAN and LAK are meta-GGAs, and HSE06 is a screened hybrid. A shift is a core electron's binding energy, as XPS sees it, less its element's mean in the perfect cell. An initial-state shift has no hole, and is that of the depth of r²SCAN's 1s level, for the metals too. A shift with the hole comes from the cost in total energy of taking an electron from one atom's O 1s, In 3d, Ga 2p or Zn 2p shell and out of the cell, while the valence electrons relax, without spin, and the atoms and the other core electrons are held. That cost less the 1s level's depth is set against its mean over eight O, or two atoms of that metal, drawn at random from the perfect cell, and the difference is added to the initial-state shift. A defect's cell is aligned with the perfect one on the levels of the half of the atoms that lie furthest from the defect. The atoms described are any hydroxyl's O, the nearest metal to any H on metal and, where electrons are trapped, the nearby metal or pair of metals whose spheres gain most s electrons in r²SCAN. Beside an H, those must also match the metals that hold the electrons in our DFT code. If that leaves no O or no metal, the most changed one is added, which is that within 4 Å whose 1s level the defect moves most, up or down. In, Ga and Zn count as bonded to O within 2.65, 2.35 and 2.5 Å, and to H within 2.45, 2.2 and 2.25, and H to O within 1.3.", "film's_making": "The film is modelled by 7 cubic, periodic and stoichiometric cells of 162 atoms, with no surface and no hydrogen of their own. A learned potential cooled each from a melt, at 10 K/ps from 1,900 to 700 K, at no pressure. 5 more of this film's cells were dropped for beginning to crystallise. r²SCAN relaxed the cells to zero pressure, though a cube keeps a shear stress of about 1 GPa, and aged them: it put a vacancy (neutral, and +2) or a proton at each O, or a hydride beside each metal atom, relaxed, undid that and relaxed again, and kept any form that was over 0.04 eV lower with no O–O or metal–metal bond. A wider search can still find lower ones. A sputtered or ALD film isn't made so, and its structure may differ.", "known_errors": "An initial-state shift can have the wrong sign beside a defect: in our first 450 or so defects, r²SCAN's hole added 0.4 to 1.0 eV at a hydroxyl, and took 0.3 to 1.0 eV from a metal with trapped electrons, 0.2 ± 0.1 from a hydride's metal and 0.1 ± 0.2 from an O beside a vacancy. Beside a charged defect that was alone, with no free carriers, the shifts would be roughly 0.2 eV higher for each positive charge and lower for each negative one, which can be 100% of them, and that isn't added. The few drawn atoms leave the zero of the shifts with a hole unsure by about 0.04 eV, or 8% of a shift of 0.5 eV. In five defects' cells, a cutoff of 600 eV or four k-points moved r²SCAN's shifts by at most 0.01 eV, or 2% of their mean size. Between gases, such shifts were within about 5% of those of PySCF with all electrons, though each metal had only two or three gases. No larger cell was tried, and no second code has repeated a film.", "lab_check": "Against hydroxyls' measured O 1s shifts in eight crystalline hydroxides and oxyhydroxides, r²SCAN's were 14% (0.16 eV) off on average, mostly too small, which passes our bar of 25%. LAK's and HSE06's were 12% off. In amorphous InGaZnO₄, ZnGa₂O₄ and ZnAl₂O₄, seven separations of O 1s from a metal's line, less the same in that metal's own oxide, were 92% (0.23 eV) off in r²SCAN, which misses that bar, though the sources themselves scatter by 0.1 to 0.3 eV. The shifts of metal–metal bonds in GaSe and InSe had the right sign and were 33% too small, but are too few for a test. No shift at a vacancy or a hydride was checked.", "series": "XPS shifts: added H atoms in amorphous In–Zn oxide (In:Zn = 1:1)", "cell": {"name": "cell 5, site 127", "atoms_with_no_defect": "In36 Zn36 O90", "side_Å": 12.79, "film's_density_g/cm³": 6.32}, "charge": "−1", "hydrogen_is": "H on metal", "atoms_within_4_Å_of_the_defect_or_described_below,_by_their_numbers_in_this_cell,_xyz_in_Å": "H 162: 0.00 0.00 0.00; In 2: -1.75 0.10 -0.38; Zn 55: 2.45 -0.03 0.89; O 110: 1.53 -1.58 1.83; O 145: -2.24 -1.39 1.24; O 100: 2.76 -0.27 -1.00; O 125: -1.76 1.96 -1.39; O 89: -1.75 -1.86 -1.59; In 30: -0.54 -1.73 2.50; Zn 51: 1.20 2.69 0.97; Zn 46: 2.09 1.22 -2.01; O 153: 1.34 2.69 -1.00; O 127: 2.02 1.42 2.03; O 126: -2.65 1.43 1.31; Zn 57: -0.19 -3.01 -1.77; O 133: -0.48 0.05 3.57; O 138: 0.88 1.02 -3.55; O 81: -0.52 3.68 0.84; O 159: 1.29 -3.57 -0.60; In 27: -1.00 1.93 -3.28; In 14: 2.76 -2.24 -1.78; O 120: 1.05 -2.23 -3.13", "about_this_form": ["A wider search in r²SCAN has since found a lower form at this site and charge.", "This form came from a search for H on metal, which usually isn't the lowest at this charge: in r²SCAN a hydroxyl beside a metal–metal bond is often lower."], "atoms": [{"line": "O 1s of atom 125", "is": "the most changed O within 4 Å", "neighbours_(and_how_many_O_each_metal_has)": "In at 2.03 Å (5 O), In at 2.12 Å (5 O), In at 2.20 Å (6 O)", "from_the_defect_Å": 2.98, "in_the_perfect_film": "In at 2.02 Å (5 O), In at 2.06 Å (5 O), In at 2.32 Å (6 O)", "moved_from_there_Å": 0.21, "initial-state_shift_in_r²SCAN_eV": -0.64, "of_which_the_change_from_the_perfect_film_eV": -0.62, "shift_with_the_hole_eV": {"r²SCAN": -0.61, "LAK": -0.59, "HSE06": -0.61}}, {"line": "In 3d of atom 2", "is": "the nearest metal to an H on metal", "neighbours": "O at 2.12, 2.25, 2.26, 2.30 and 2.33 Å; H at 1.79 Å; nearest metal In at 3.15 Å", "from_the_defect_Å": 1.79, "in_the_perfect_film": "O at 2.02, 2.11, 2.12, 2.21 and 2.29 Å; nearest metal In at 3.12 Å", "moved_from_there_Å": 0.26, "initial-state_shift_in_r²SCAN_eV": -0.29, "of_which_the_change_from_the_perfect_film_eV": -0.53, "shift_with_the_hole_eV": {"r²SCAN": -0.34, "LAK": -0.39, "HSE06": -0.4}}], "other_atoms_within_4_Å": {"columns": "the atom (and its neighbours), its distance from the defect in Å, its initial-state shift in r²SCAN, and the change in that from the perfect film, in eV", "rows": ["Zn 55 (4 O) 2.61 -0.26 0.03", "O 110 (In2Zn2) 2.86 0.08 0.01", "O 145 (In4, was In3) 2.91 -0.03 -0.23", "O 100 (InZn2) 2.95 -0.16 0.05", "O 89 (In2Zn2) 3.01 0.14 -0.30", "In 30 (5 O) 3.09 0.09 0.18", "Zn 51 (4 O) 3.10 -0.25 -0.01", "Zn 46 (4 O) 3.15 -0.16 0.07", "O 153 (InZn3) 3.16 -0.37 -0.01", "O 127 (InZn2) 3.20 -0.72 -0.07", "O 126 (In4) 3.28 -0.09 -0.22", "Zn 57 (4 O) 3.50 0.28 -0.05", "O 133 (In3) 3.60 -0.23 0.00", "O 138 (In3Zn) 3.80 0.17 0.02", "O 81 (In3Zn) 3.81 0.30 -0.04", "O 159 (In2Zn2, was In2Zn3) 3.85 0.05 0.01", "In 27 (5 O) 3.93 -0.29 -0.10", "In 14 (6 O) 3.97 -0.18 0.02", "O 120 (In2Zn2) 3.98 0.04 0.00"]}, "initial-state_shifts_in_r²SCAN_of_the_cell's_90_O": {"mean_change_from_the_perfect_film_of_the_13_within_4_Å_eV": -0.11, "greatest_eV": {"here": 0.54, "at_the_same_sites_in_the_perfect_film": 0.54}, "number_over_+0.8_eV": {"here": 0, "at_the_same_sites_in_the_perfect_film": 0}}, "rough_addition_to_the_shifts_beside_the_defect_if_it_were_alone,_with_no_background_or_free_carriers,_as_a_point_charge_in_the_film's_calculated_static_permittivity_eV": -0.18, "mean_seconds_for_one_hole_on_16_vCPUs,_with_the_last_two_starting_from_r²SCAN's_orbitals": {"the start in PBEsol": 282, "r²SCAN": 807, "LAK": 721, "HSE06": 3120}, "run_times": ["r²SCAN ground state, with core levels and field gradients, in VASP, 2 runs (162 to 163 atoms): 734 to 1,143 s each on 16 vCPUs (AMD EPYC).", "single points with a core hole in r²SCAN, then LAK, then HSE06, in VASP, 2 runs (163 atoms): 4,074 to 5,789 s each on 16 vCPUs (AMD EPYC).", "LAK ground state, with core levels and field gradients, in VASP (163 atoms): 805 s on 16 vCPUs (Intel Xeon).", "HSE06 ground state, with core levels and field gradients, in VASP (163 atoms): 2,418 s on 16 vCPUs (Intel Xeon)."]}